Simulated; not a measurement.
{"formula": "YbCd6", "space_group": "I23", "property": "a calculation that gave no result", "of": "relaxed structure and ground state", "method": {"name": "r²SCAN", "program": "VASP 6.6.1", "in_general": "The crystal is relaxed with density functional theory in VASP, a plane-wave PAW code, using r²SCAN, a meta-GGA functional, with spin. DFT starts from a learned potential's guess (PET-MAD or PET-OMat) where that lies near the starting structure, and from the starting structure too where the guess goes far. A few collinear magnetic orders are tried wherever a moment survives, and the relaxation keeps the starting symmetry unless such an order lowers it. All this is at 0 K, for perfectly ordered crystals, without zero-point energy, spin–orbit coupling, a Hubbard U or long-range dispersion forces. VASP gives the energies, forces and stresses, and our own optimiser moves the atoms and the cell, with the stress corrected for the finite cutoff.", "caveats": ["In the real crystal, the Cd₄ tetrahedron at the centre of each cluster takes several orientations at random. Here they all have the same idealised one, with corners on the threefold axes."]}, "notes": ["Its times may leave out other runs that it had begun."], "structure": {"relaxed_in": null, "starting_structure": "one of 1971 from the Crystallography Open Database, in which we moved one misplaced Cd site", "before_relaxation": {"space_group": "I23", "cell": {"a": 15.638}, "sites": [["Yb", "24f", 0, 0.1879, 0.3014], ["Cd", "24f", 0, 0.2305, 0.0914], ["Cd", "8c", 0.43, 0.43, 0.43], ["Cd", "24f", 0.201, 0.114, 0.3434], ["Cd", "8c", 0.1645, 0.1645, 0.1645], ["Cd", "24f", 0, 0.4055, 0.3488], ["Cd", "12d", 0.4065, 0, 0], ["Cd", "8c", 0.8355, 0.8355, 0.8355], ["Cd", "24f", 0.799, 0.886, 0.6566], ["Cd", "12e", 0.1956, 0, 0.5]]}}, "notes_on_the_results": {"notes": ["It was stopped before it finished."]}, "run_times": {"this_calculation": ["The learned potential PET-MAD, first guess at the structure, which DFT may not use (84 atoms): 17 s on 4 vCPUs (AMD EPYC).", "VASP, r²SCAN single point, unfinished, 2 runs (84 atoms, 2×2×2 k-mesh, spin-polarised, light settings): 6.0 h each on 16 vCPUs.", "Together these used 192 vCPU-hours."]}}